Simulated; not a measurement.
{"formula": "CsH2F3", "space_group": "P2_12_12_1", "property": "spin–orbit splittings at the band edges", "method": {"name": "r²SCAN with spin–orbit coupling", "program": "dft", "known_error": "In our tests on 11 semiconductors with no atom heavier than tellurium, r²SCAN's split-off energies were typically 5% under the measured ones (in Carrier and Wei, arXiv:cond-mat/0403409), while its gaps are usually too narrow, and its spin splittings have had only one test against measurement (Sakano et al., arXiv:1205.3005)."}, "notes": ["The bands, and so the gap, were made self-consistent with spin–orbit coupling, with no atom moved.", "Coordinates of k are in the reciprocal axes of the conventional cell.", "The remaining notes are on the crystal's structure and ground state.", "The gap of a halide in r²SCAN is typically 25 to 35% too narrow, by our tests."], "values": {"r²SCAN_gap_without_the_coupling_eV": 7.96, "r²SCAN_gap_with_the_coupling_eV": 7.95, "valence_top_at": "near k = (0.25, 0, 0)", "conduction_bottom_at": "Γ", "valence_spin_splitting_meV": 2, "conduction_spin_splitting_meV": 0, "conduction_spin_splitting_coefficient_α_eV_Å": "under 0.05"}, "structure": {"cell": {"a": 7.399, "b": 9.014, "c": 11.399}, "sites": [["Cs", "4a", 0.0182, 0.1446, 0.3898], ["Cs", "4a", 0.0228, 0.2159, 0.8407], ["H", "4a", 0.0229, 0.235, 0.1158], ["H", "4a", 0.038, 0.4105, 0.5589], ["H", "4a", 0.2034, 0.4795, 0.3811], ["H", "4a", 0.2122, 0.0036, 0.1281], ["F", "4a", 0.0643, 0.8725, 0.8896], ["F", "4a", 0.077, 0.8086, 0.4005], ["F", "4a", 0.1587, 0.1446, 0.1373], ["F", "4a", 0.1724, 0.4624, 0.4972], ["F", "4a", 0.236, 0.0993, 0.6257], ["F", "4a", 0.236, 0.4888, 0.2963]], "relaxed_in": "r²SCAN", "starting_structure": "a calculated one from the Materials Project"}, "ground_state": {"method": "r²SCAN", "program": "dft", "energy_above_hull_meV_per_atom": 0, "magnetic_order": "none"}, "notes_on_the_results": {"notes": ["Without the coupling, neither edge is a threefold level that lies clear of the other bands, so no split-off energy is given.", "Spins at the valence edge: the band's two branches lie 2.1 meV apart. The edge is a valley away from the k-points at which time reversal makes them meet, so it has no linear coefficient.", "Spins at the conduction edge: the band's two branches lie within 1 meV of each other. Near Γ they have no splitting that is linear in k, or one with a coefficient under 0.05 eV Å."]}, "run_times": {"this_property": ["r²SCAN+SOC single point with band energies (48 atoms, 18 k-points, with a search for the band edges over many further k-points): 4.2 min on 16 vCPUs (AMD EPYC)."]}}